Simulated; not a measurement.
{"formula": "SrYCuS3", "space_group": "P2_1/m", "property": "large polarons", "method": {"name": "r²SCAN, by Fröhlich's model and Feynman's solution of it, from the band masses, the Born charges and the vibrations at Γ", "program": "dft", "known_error": "In our tests on six simple semiconductors and halides, the electrons' coupling lay within 20% of the value that follows from measurements in five (listed by Devreese, arXiv:cond-mat/0004497) and was half of it in CuCl (whose measured phonon we took from memory), and holes, edges of d or f bands and compounds of Pb, Bi or Po weren't tested."}, "notes": ["Masses are in electron masses, at the polar phonons' energy from each band edge, and α is the Fröhlich coupling. The model leaves out short-range forces, which can trap a carrier whatever its α.", "Here k is in the reciprocal vectors of the cell that is given.", "The remaining notes are on the crystal's structure and ground state.", "r²SCAN puts Cu's and Ag's filled d levels too high, so such a compound's gap is typically 0.6 to 1.1 eV too narrow, and can close."], "caution": "Some of these results are doubtful; see the notes after them.", "structure": {"cell": {"a": 8.273, "b": 3.923, "c": 8.63, "beta": 103.63}, "sites": [["Sr", "2e", 0.187, 0.25, 0.2363], ["Y", "2e", 0.6718, 0.25, 0.1689], ["Cu", "2e", 0.0833, 0.25, 0.587], ["S", "2e", 0.1065, 0.25, 0.8618], ["S", "2e", 0.5624, 0.25, 0.8371], ["S", "2e", 0.7879, 0.25, 0.4881]], "relaxed_in": "r²SCAN", "starting_structure": "a calculated one from the Open Quantum Materials Database"}, "values": {"electron_frohlich_coupling": null, "electron_polaron_binding_meV": null, "electron_polaron_mass_m_e": null, "hole_frohlich_coupling": null, "hole_polaron_binding_meV": null, "hole_polaron_mass_m_e": null, "mean_longitudinal_polar_phonon_meV": 35}, "ground_state": {"method": "r²SCAN", "program": "dft", "energy_above_hull_meV_per_atom": 22, "magnetic_order": "none"}, "notes_on_the_results": {"notes": ["ε∞ is 5.68 and ε₀ is 12.9, and 1/ε∞ − 1/ε₀, as a mean over directions, is 0.0985. The longitudinal polar modes that screen most lie between 25 and 40 meV.", "Electrons, at Γ: the conductivity mass is 0.53, and α uses ⟨√m⟩² = 0.71. Summed over the polar modes, α is 1.65, and with a mean phonon of 35 meV the length √(ħ/2mω) is 12.4 Å. The polaron is bound by 58.5 meV, and its mass is 0.79. With the band's anisotropy, the coupling is taken to add to the polaron's mass as α = 2.09 would in a round band. By direction and band, the masses run from about 0.34 to 9.6 or more, so one mass stands for them only roughly. None of these numbers for the electrons counts as a value, since in r²SCAN another valley at the zone-boundary point k = (0, 0, 0.5), or a flat stretch of the band, lies within 0.05 eV of their edge, and the model leaves that out.", "Holes, at Γ: the conductivity mass is 1.2, and α uses ⟨√m⟩² = 2.9. Summed over the polar modes, α is 3.45, and with a mean phonon of 34 meV the length √(ħ/2mω) is 6.2 Å. The polaron is bound by 124 meV, and its mass is 7.6. With the band's anisotropy, the coupling is taken to add to the polaron's mass as α = 5.96 would in a round band. By direction and band, the masses run from about 0.43 to 110 or more, so one mass stands for them only roughly. The polaron's mass is unsure, since at so strong a coupling it rises steeply with any error in α, and the carrier may trap itself. None of these numbers for the holes counts as a value, since in some directions their band turns back short of the energy at which its mass is fitted, which can make the conductivity mass several times too light.", "With so narrow a calculated gap, ε∞ and a light band's mass can be far off, and the polarons' values with them.", "The remaining notes are on the crystal's structure and ground state.", "The crystal lies 22 meV per atom above another structure of this formula, one built by analogy with a form of SrGdCuS₃, in space group Pnma."]}, "run_times": {"this_property": ["r²SCAN DFPT Γ-point phonons, permittivity and Born charges with their ground state (12 atoms, 80 k-points, further k-points of its own for the field's response): 70 s on 16 vCPUs (Intel Xeon).", "r²SCAN single point with band energies (12 atoms, 80 k-points, bands at 105 k-points): 8 s on 16 vCPUs (AMD EPYC).", "r²SCAN single point with band energies, 4 runs (12 atoms, 80 k-points): from 6 s (bands at 5 k-points) to 11 s (bands at 10 k-points) on 4 vCPUs (AMD EPYC), summing to 33 s.", "Together these used 23 vCPU-minutes."]}}